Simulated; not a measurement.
{"formula": "AlF3", "space_group": "Pm-3m", "property": "point defect", "of": {"defect": "F vacancy"}, "method": {"name": "HSE06 supercell at one k-point, with the atoms held where r²SCAN left them after a search in PBEsol, and corrected for its size", "program": "VASP 6.6.1, with our DFT code for the band gap and the permittivities, and pydefect 0.10.1 for the correction", "known_error": "Seven anion vacancies' levels were 0.5 eV from measured ones on average."}, "notes": ["Charges from +1 to −1 were calculated, in a supercell of 64 atoms whose images lie 10.2 Å apart. There, at one mean-value k-point, away from Γ, VASP relaxed seven defect structures with PBEsol, and then, with r²SCAN, the best at each charge that the defect held. A relaxation stops, often at its first step in the second functional, once it is predicted to gain under 4 meV more in the first or 8 meV in the second, and that gain is counted. One that runs out of steps may have up to 50 meV left. The size correction (after Kumagai and Oba) uses a static permittivity of 4.6.", "The remaining notes are on the crystal's structure and ground state.", "A real form can lie above another if it is made at high pressure or temperature. DFT can also misrank two forms, as r²SCAN puts rutile above anatase, and hcp Co above bcc.", "The gap of a halide in r²SCAN is typically 25 to 35% too narrow, by our tests."], "caution": "Some of these results are doubtful; see the notes after them.", "values": {"host_band_gap_eV": 10.12, "stable_charges": [1, 0, -1], "transition_levels": [{"charges": "+1/0", "above_valence_band_eV": 7.07, "below_conduction_band_eV": 3.04}, {"charges": "0/-1", "above_valence_band_eV": 7.56, "below_conduction_band_eV": 2.56}]}, "structure": {"cell": {"a": 3.596}, "sites": [["Al", "1a", 0, 0, 0], ["F", "3d", 0.5, 0, 0]], "relaxed_in": "r²SCAN", "starting_structure": "a calculated one from the Materials Project"}, "ground_state": {"method": "r²SCAN", "program": "our DFT code", "energy_above_hull_meV_per_atom": 10, "magnetic_order": "none"}, "notes_on_the_results": {"notes": ["The perfect crystal gains by a distortion that a defect or a carrier set off in another calculation, so it is probably unstable at 0 K, and these numbers are for the undistorted form.", "VASP then ran HSE06 on three of the defect's structures and on the perfect cell, with the atoms held. Those are the states that were stable in r²SCAN or might become so, and the hybrid hasn't tested any other charge. The valence-band top is the perfect cell's highest level, moved by r²SCAN's step from its k-point to the true top, and the gap of 10.1 eV is HSE06's by our DFT code.", "As the Fermi level rises through the gap, the defect's charge goes from +1 to 0, then −1. (+1/0) lies 7.07 eV above the valence-band top and 3.04 eV below the conduction-band bottom. (0/−1) lies 7.56 eV above the valence-band top and 2.56 eV below the conduction-band bottom.", "Counting from the valence-band top, the study from r²SCAN's energies, in the same gap, has (+1/0) at 6.98 eV; (0/−1) at 7.70 eV.", "At a charge of +1, its 2 nearest Al (at first 1.80 Å away) move about 0.2 Å outwards. At a charge of 0, with one unpaired electron and 55% of the atoms' spin on two Al, its 2 nearest Al (at first 1.80 Å away) move about 0.1 Å inwards. At a charge of −1, its 2 nearest Al (at first 1.80 Å away) move about 0.45 Å inwards.", "HSE06 often makes so wide a gap too narrow, by a few tenths of an eV or, in the widest, by over 2 eV, so levels may lie further from one edge or both than is given, and one just inside the true gap may be missed.", "The remaining notes are on the crystal's structure and ground state.", "The crystal lies 10 meV per atom above another structure of this formula, a measured one (COD 1000467) in space group R-3c."]}, "run_times": {"this_property": ["Our DFT code, r²SCAN single point (4 atoms, 256 k-points): 4 s on 4 vCPUs (AMD EPYC).", "Our DFT code, HSE06 single point with band energies (4 atoms, 108 k-points, bands at 1 k-point): 4 s on 16 vCPUs (AMD EPYC).", "Our DFT code, r²SCAN single point with band energies (4 atoms, 500 k-points, bands at 4 k-points): 4 s on 4 vCPUs (AMD EPYC).", "Our DFT code, r²SCAN DFPT Γ-point phonons, permittivity and Born charges with their ground state (4 atoms, 256 k-points, further k-points of its own for the field's response): 9 s on 4 vCPUs (AMD EPYC).", "pydefect, finite-size charge corrections, 8 runs: 2 to 3 s each on 4 vCPUs (AMD EPYC), summing to 19 s.", "Its runs, timed or not, include those on the perfect crystal, and the semilocal search for the defect's structures."]}}